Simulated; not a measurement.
{"material": "amorphous SiO₂/largely crystalline HfO₂ with an oxide layer of 50% La and 50% Sr", "family": "dipole layers between amorphous silica and largely crystalline hafnia", "design": {"dopant": "La", "codopant": "Sr", "share": 50}, "added_cations_1e14_per_cm2": {"La": 3.63, "Sr": 3.63}, "method": "Learned potentials made this structure. NEP89 quenched the two films, and PET-MAD relaxed them, and then, with every mass set to 25 u, melted the middle of the stack at 5000 K, held it at 3200 K for 4.5 ps, cooled it to 1400 K in 9 ps and then to 100 K, and relaxed it. r²SCAN at 500 eV (PAW, Γ point, dipole correction) then relaxed it for up to 12 steps, towards 0.12 eV/Å. Atoms tagged 0 stayed where the potentials put them, and those tagged 2 moved as one body. The undoped stacks' and crystalline oxides' values were calculated beforehand in the DFT code, with the same PAW files. A threshold shift is the vacuum step of a blank, which is the same stack with a layer of HfO₂, less this stack's.", "check_against_measurements": "This method missed its check: for six elements, differences between mean shifts were 0.32 V off, where 0.25 was allowed and predicting no change gives 0.44. That supports a large change's direction, and not its size. The other quantities are unchecked. Measured with Sr alone, in other stacks: the most negative of five caps of unknown dose (Kirsch et al., Applied Physics Letters, 2008), whose shifts were 0.25 to 0.6 V in size (Sivasubramani et al., VLSI Symposium 2007).", "limits": "There is no silicon channel, gate metal or fixed charge, and the layer was put at the interface by hand. The potentials have no explicit long-range electrostatics. PET-MAD's energies favour large dipoles more than r²SCAN's do, so it probably exaggerates differences between layers. The slab's free faces can set its gap. The melt's height is fixed by an assumed volume for each oxide, which the added thickness mostly repeats.", "note": "This is one small glass. Its step scatters from glass to glass by 0.6 to 1.2 V, depending on the layer, so only the mean of many is a prediction. A state's shares are as the DFT code divides it among the atoms, and another division would give other shares.", "zero_of_the_shifts": "The blank only adds HfO₂ to HfO₂, which should shift nothing, yet its vacuum step lies 0.26 ± 0.05 V from that of the stack with no layer, for an unknown cause. So the zero of these shifts is unsure by about that much, and those from the blank were mostly more negative than the measured ones.", "threshold_shift_of_all_cells_V": {"mean": -0.976, "standard_error": 0.083, "cells": 127, "mean_from_the_stack_with_no_layer": -0.716}, "r2SCAN": {"vacuum_step_hafnia_less_silica_eV": -1.127, "slab_gap_eV": 4.03, "highest_filled_state_shares": {"Si": 0.0, "O": 0.95, "Hf": 0.05, "Sr": 0.0, "La": 0.0}, "lowest_empty_state_shares": {"Si": 0.02, "O": 0.57, "Hf": 0.14, "Sr": 0.15, "La": 0.12}, "threshold_shift_V": 0.275, "largest_force_left_eV_per_angstrom": 0.115, "dopants": {"La": {"effective_coordination_number": 5.35, "oxygen_bond_angstrom": 2.411, "share_of_its_oxygens_on_Si": 0.57, "share_of_its_oxygens_on_Hf": 0.52}, "Sr": {"effective_coordination_number": 4.95, "oxygen_bond_angstrom": 2.571, "share_of_its_oxygens_on_Si": 0.65, "share_of_its_oxygens_on_Hf": 0.45}}, "Si_O_Si_bridges": 39, "oxygens_on_one_Si": 18, "O_O_bonds": 0}, "structure_from_the_learned_potentials": {"cell_angstrom": [10.5, 10.5, 29.0], "elements": "Si O Si O O O O O O Si O O O O Si Si O Si O Si O O O O Si O Si Si O O Si O O Si Si Si O O O Si O Si O O O Si Si Si Si O O O O O O O O O O O Si Si O O Si O O Si O O O O O O O Hf Hf O O Hf O O O Hf O O Hf O Hf O O Hf O Hf O O Hf Hf O O Hf O O Hf O O O O Hf Hf Hf O O O O O Hf O Hf O O O O O O O O Hf Hf O O O Hf Hf Hf O O O O O O Hf Hf O O O O Sr La O O La O O O La Sr O O La Sr Sr", "tags": "000101000011010100011110011110011111011001010010000110010001110111100011112121111121212121212111112212112121222211122122222112111221221212221222111111111111111111", "positions_angstrom": [[9.522, 5.212, 6.257], [1.116, 10.161, 7.467], [8.882, 2.516, 6.25], [1.81, 0.084, 12.129], [2.77, 6.05, 5.424], [9.221, 5.729, 12.433], [8.828, 3.955, 5.473], [6.67, 3.954, 8.823], [2.35, 8.626, 5.542], [1.227, 9.735, 5.877], [4.863, 5.174, 15.872], [4.91, 1.258, 14.802], [7.623, 1.512, 5.983], [4.33, 8.387, 9.773], [9.323, 7.994, 6.196], [3.354, 4.482, 9.036], [2.025, 3.406, 5.162], [4.542, 7.228, 8.707], [2.175, 1.933, 7.212], [2.978, 0.695, 11.246], [8.806, 1.227, 10.333], [0.493, 1.794, 9.157], [3.462, 2.128, 11.852], [5.944, 7.46, 7.888], [6.15, 8.318, 6.508], [4.341, 10.223, 11.608], [5.903, 5.678, 14.657], [9.466, 7.729, 9.291], [2.701, 0.575, 9.599], [8.635, 5.38, 7.624], [1.447, 2.0, 5.755], [7.173, 9.811, 10.508], [6.276, 2.351, 10.736], [7.182, 9.074, 11.962], [9.84, 7.109, 11.956], [9.923, 2.435, 10.209], [1.71, 0.561, 5.034], [4.245, 3.142, 9.226], [5.873, 8.03, 11.866], [3.375, 7.465, 5.992], [9.518, 6.581, 5.414], [0.535, 2.381, 19.06], [7.717, 8.217, 6.089], [4.436, 5.755, 9.366], [3.365, 7.484, 7.618], [2.111, 4.739, 6.138], [2.137, 7.343, 13.242], [8.258, 4.146, 8.599], [6.875, 0.624, 7.149], [3.033, 4.495, 7.433], [9.944, 7.774, 7.702], [6.874, 10.074, 13.163], [10.476, 2.534, 11.717], [5.924, 9.937, 6.601], [8.842, 2.826, 7.848], [9.621, 9.346, 9.743], [4.935, 7.755, 5.537], [0.576, 4.932, 6.636], [10.242, 9.147, 5.508], [10.477, 7.105, 10.439], [8.382, 10.357, 9.576], [5.761, 2.658, 9.268], [5.98, 1.523, 8.141], [8.056, 7.104, 9.666], [4.412, 8.619, 11.326], [9.121, 3.9, 9.973], [8.637, 8.317, 12.219], [1.67, 0.915, 8.365], [10.326, 1.927, 5.878], [8.086, 10.448, 7.994], [2.192, 4.515, 10.11], [3.244, 7.928, 12.162], [9.636, 4.262, 16.719], [0.582, 7.726, 12.852], [1.509, 4.623, 23.961], [3.496, 6.781, 16.043], [8.514, 6.068, 22.431], [5.236, 7.217, 14.663], [8.381, 1.048, 20.288], [10.214, 7.551, 19.787], [0.27, 9.286, 19.077], [9.683, 6.707, 18.069], [6.757, 2.232, 21.955], [8.963, 10.305, 18.71], [1.502, 2.18, 23.898], [5.92, 3.065, 16.84], [3.258, 3.475, 23.537], [6.875, 0.789, 18.15], [6.759, 3.482, 23.542], [7.236, 3.759, 19.017], [5.012, 9.874, 23.958], [3.397, 2.007, 19.576], [10.256, 7.475, 21.94], [5.491, 4.636, 17.913], [2.418, 5.789, 13.405], [1.486, 6.508, 20.19], [1.067, 4.064, 16.444], [3.354, 7.095, 19.753], [6.762, 10.202, 22.144], [8.515, 9.88, 23.956], [6.736, 2.023, 19.792], [3.262, 4.946, 22.146], [3.511, 8.925, 19.251], [4.888, 9.819, 18.004], [10.258, 10.201, 22.134], [3.58, 0.88, 17.948], [3.257, 2.225, 21.95], [0.928, 3.399, 14.654], [5.012, 0.817, 22.436], [10.262, 8.729, 23.524], [1.51, 0.814, 22.423], [10.251, 2.229, 21.944], [4.598, 3.524, 19.332], [1.803, 5.835, 16.304], [8.583, 6.085, 20.307], [8.51, 2.187, 23.907], [5.012, 6.064, 22.434], [8.428, 8.679, 19.894], [3.263, 8.727, 23.528], [6.772, 7.48, 21.949], [3.266, 7.474, 21.945], [3.264, 10.198, 22.137], [5.006, 4.626, 23.966], [6.27, 8.479, 18.474], [3.922, 6.19, 18.001], [1.511, 7.432, 23.893], [5.012, 0.932, 20.243], [6.509, 1.413, 16.031], [8.877, 4.884, 18.499], [8.522, 7.436, 23.906], [6.761, 4.953, 22.152], [7.009, 6.042, 18.087], [8.51, 0.821, 22.429], [1.511, 6.06, 22.427], [6.936, 7.256, 19.857], [5.005, 2.182, 23.911], [10.261, 1.301, 18.128], [5.017, 7.433, 23.904], [8.511, 4.63, 23.962], [10.261, 4.947, 22.142], [5.14, 6.338, 20.329], [6.767, 8.73, 23.534], [10.257, 3.476, 23.533], [1.513, 9.874, 23.948], [8.945, 9.59, 16.874], [7.581, 2.116, 14.552], [1.787, 2.982, 18.099], [1.563, 10.022, 17.307], [4.583, 9.536, 14.372], [7.418, 5.874, 15.18], [5.914, 4.749, 13.323], [5.773, 2.233, 12.893], [10.148, 3.662, 19.434], [6.036, 9.837, 16.174], [2.5, 8.117, 14.628], [7.573, 7.903, 16.465], [6.956, 5.645, 11.132], [3.745, 8.743, 16.674], [1.469, 1.541, 20.14], [1.862, 3.839, 12.308], [8.946, 4.126, 14.307], [10.101, 0.078, 12.418]]}, "structure_after_r2SCAN": {"cell_angstrom": [10.5, 10.5, 29.0], "elements": "Si O Si O O O O O O Si O O O O Si Si O Si O Si O O O O Si O Si Si O O Si O O Si Si Si O O O Si O Si O O O Si Si Si Si O O O O O O O O O O O Si Si O O Si O O Si O O O O O O O Hf Hf O O Hf O O O Hf O O Hf O Hf O O Hf O Hf O O Hf Hf O O Hf O O Hf O O O O Hf Hf Hf O O O O O Hf O Hf O O O O O O O O Hf Hf O O O Hf Hf Hf O O O O O O Hf Hf O O O O Sr La O O La O O O La Sr O O La Sr Sr", "tags": "000101000011010100011110011110011111011001010010000110010001110111100011112121111121212121212111112212112121222211122122222112111221221212221222111111111111111111", "positions_angstrom": [[9.522, 5.212, 6.257], [1.116, 10.161, 7.467], [8.882, 2.516, 6.25], [1.63, 0.144, 12.037], [2.77, 6.05, 5.424], [9.265, 5.694, 12.432], [8.828, 3.955, 5.473], [6.67, 3.954, 8.823], [2.35, 8.626, 5.542], [1.227, 9.735, 5.877], [5.085, 4.694, 15.758], [5.287, 0.904, 14.845], [7.623, 1.512, 5.983], [4.296, 8.363, 9.791], [9.323, 7.994, 6.196], [3.363, 4.482, 9.025], [2.025, 3.406, 5.162], [4.542, 7.228, 8.707], [2.175, 1.933, 7.212], [2.91, 0.612, 11.242], [8.819, 1.189, 10.356], [0.514, 1.816, 9.191], [3.521, 2.011, 11.832], [5.944, 7.46, 7.888], [6.15, 8.318, 6.508], [4.256, 10.128, 11.668], [6.08, 5.264, 14.55], [9.507, 7.703, 9.306], [2.714, 0.542, 9.579], [8.635, 5.38, 7.624], [1.447, 2.0, 5.755], [7.181, 9.727, 10.419], [6.315, 2.321, 10.698], [7.234, 8.969, 11.849], [9.902, 7.075, 11.966], [9.909, 2.418, 10.235], [1.71, 0.561, 5.034], [4.251, 3.143, 9.225], [5.878, 7.971, 11.847], [3.375, 7.465, 5.992], [9.518, 6.581, 5.414], [0.993, 1.934, 18.893], [7.717, 8.217, 6.089], [4.432, 5.752, 9.355], [3.365, 7.484, 7.618], [2.111, 4.739, 6.138], [2.175, 7.215, 13.324], [8.258, 4.146, 8.599], [6.875, 0.624, 7.149], [3.033, 4.495, 7.433], [9.944, 7.774, 7.702], [6.916, 10.003, 13.022], [10.387, 2.605, 11.766], [5.924, 9.937, 6.601], [8.842, 2.826, 7.848], [9.645, 9.314, 9.71], [4.935, 7.755, 5.537], [0.576, 4.932, 6.636], [10.242, 9.147, 5.508], [10.547, 7.11, 10.454], [8.425, 10.328, 9.563], [5.764, 2.66, 9.254], [5.98, 1.523, 8.141], [8.12, 7.028, 9.715], [4.384, 8.535, 11.349], [9.096, 3.881, 9.978], [8.687, 8.272, 12.209], [1.67, 0.915, 8.365], [10.326, 1.927, 5.878], [8.086, 10.448, 7.994], [2.184, 4.493, 10.078], [3.266, 7.817, 12.227], [9.917, 3.87, 16.566], [0.626, 7.611, 12.946], [1.998, 4.164, 23.838], [3.766, 6.373, 15.968], [9.003, 5.609, 22.308], [5.308, 6.731, 14.468], [8.872, 0.582, 20.15], [10.701, 7.088, 19.649], [0.766, 8.811, 18.895], [10.092, 6.259, 17.943], [7.246, 1.773, 21.832], [9.454, 9.835, 18.586], [1.991, 1.72, 23.775], [6.607, 2.77, 16.591], [3.746, 3.016, 23.414], [7.332, 0.396, 17.992], [7.248, 3.023, 23.419], [7.625, 3.331, 18.953], [5.501, 9.414, 23.835], [3.859, 1.542, 19.429], [10.744, 7.016, 21.817], [5.927, 4.212, 17.73], [2.44, 5.647, 13.41], [1.971, 6.071, 20.065], [1.344, 3.628, 16.312], [3.851, 6.656, 19.653], [7.251, 9.743, 22.021], [9.003, 9.421, 23.832], [7.233, 1.556, 19.675], [3.751, 4.487, 22.023], [4.113, 8.484, 19.223], [5.372, 9.384, 17.899], [10.747, 9.742, 22.011], [4.029, 0.414, 17.816], [3.745, 1.766, 21.827], [1.162, 3.0, 14.514], [5.501, 0.358, 22.312], [10.75, 8.27, 23.401], [1.998, 0.354, 22.3], [10.739, 1.77, 21.821], [4.954, 3.09, 19.048], [2.103, 5.391, 16.255], [9.047, 5.634, 20.184], [8.999, 1.728, 23.784], [5.501, 5.605, 22.311], [8.942, 8.226, 19.795], [3.752, 8.268, 23.405], [7.261, 7.021, 21.826], [3.754, 7.014, 21.822], [3.752, 9.739, 22.014], [5.495, 4.166, 23.843], [6.821, 8.096, 18.359], [4.357, 5.82, 17.866], [2.0, 6.973, 23.77], [5.499, 0.512, 20.109], [7.004, 1.0, 15.87], [9.265, 4.43, 18.397], [9.01, 6.977, 23.783], [7.25, 4.494, 22.029], [7.438, 5.614, 17.976], [8.998, 0.362, 22.306], [2.0, 5.6, 22.304], [7.41, 6.827, 19.74], [5.493, 1.723, 23.788], [10.714, 0.84, 17.984], [5.506, 6.974, 23.781], [9.0, 4.171, 23.839], [10.749, 4.488, 22.018], [5.626, 5.875, 20.205], [7.256, 8.271, 23.411], [10.746, 3.017, 23.41], [2.001, 9.414, 23.825], [9.466, 9.193, 16.711], [8.13, 1.599, 14.374], [2.185, 2.532, 17.883], [1.958, 9.586, 17.027], [4.918, 9.142, 14.374], [7.584, 5.536, 15.059], [6.126, 4.323, 13.233], [5.82, 1.877, 12.794], [10.581, 3.204, 19.262], [6.521, 9.383, 16.028], [2.613, 7.912, 14.736], [8.115, 7.447, 16.38], [7.046, 5.49, 11.167], [4.182, 8.32, 16.606], [1.929, 1.128, 19.985], [1.949, 3.719, 12.241], [9.137, 3.843, 14.159], [9.938, 0.328, 12.794]]}, "run_times": ["melt and quench of 2 cells with the learned potential PET-MAD, 64 runs (162 atoms): 2,197 to 5,242 s each on 4 vCPUs (AMD EPYC, Intel Xeon).", "r²SCAN relaxation, 128 runs (162 atoms): 117 to 1,333 s each on 16 vCPUs (AMD EPYC, Intel Xeon).", "HSE06 single point, 4 runs (162 atoms): 443 to 691 s each on 16 vCPUs (AMD EPYC)."]}